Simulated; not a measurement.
{"formula": "ScNb5C3", "space_group": "C2/m", "property": "relaxed structure and formation energy", "method": {"name": "r²SCAN", "program": "dft", "known_error": "On alloys and other crystals with few anions or none in our tests, it missed measured formation enthalpies by 0.05 eV per atom and volumes by 1.5% on average. Its competing phases and elements may have used any of our builds. Put on one zero, their energies agreed within 0.13 meV per atom in nine of ten, but about one magnetic run in fifty ended in another state."}, "notes": ["A learned potential took the relaxation's first steps, and DFT finished it. No distortion of lower symmetry was looked for, except any that an order of spins or orbitals brings, so the crystal may be unstable against one.", "The hull is built from a list of measured and predicted phases of these elements, in the same method. Most of those were relaxed by a learned potential and then loosely by DFT, which in a few left the potential's cell as it was.", "In our tests the cohesive energies of 22 transition metals missed by 0.4 eV per atom on average, and a compound carries its elements' errors in proportion.", "The states at the Fermi level are averaged over about 0.1 eV.", "A label such as Nb1 counts that element's sites, in the structure's order.", "The formation energy is relative to hcp Sc (ferromagnetic in r²SCAN, unlike the real metal; the moments lower that metal by about 40 meV per Sc atom), bcc Nb and graphite.", "Our list of phases has no other structure of this formula, so none was compared."], "structure": {"cell": {"a": 9.847, "b": 7.298, "c": 8.079, "beta": 115.63}, "sites": [["Sc", "4i", 0.1034, 0, 0.3061], ["Nb", "4g", 0, 0.2955, 0], ["Nb", "4i", 0.2343, 0, 0.0303], ["Nb", "4i", 0.4296, 0, 0.6344], ["Nb", "8j", 0.1623, 0.2034, 0.667], ["C", "2a", 0, 0, 0], ["C", "2c", 0, 0, 0.5], ["C", "4i", 0.3327, 0, 0.8334], ["C", "4i", 0.3397, 0, 0.3339]], "relaxed_in": "r²SCAN", "before_relaxation": {"source": "a calculated one from the Alexandria database", "space_group": "C2/m", "cell": {"a": 9.887, "b": 7.341, "c": 8.108, "beta": 115.63}, "sites": [["Sc", "4i", 0.1033, 0, 0.3062], ["Nb", "4g", 0, 0.2956, 0], ["Nb", "4i", 0.2341, 0, 0.0306], ["Nb", "4i", 0.4297, 0, 0.6343], ["Nb", "8j", 0.1627, 0.2035, 0.6673], ["C", "2a", 0, 0, 0], ["C", "2c", 0, 0, 0.5], ["C", "4i", 0.3326, 0, 0.8335], ["C", "4i", 0.339, 0, 0.3336]]}}, "values": {"formation_energy_eV_per_atom": -0.525, "energy_above_hull_meV_per_atom": 72, "cohesive_energy_eV_per_atom": 7.08, "band_gap_eV": 0.0, "states_at_fermi_level_per_eV_per_atom": 0.4, "unenhanced_sommerfeld_coefficient_mJ_per_K2_per_mol_of_atoms": 0.93, "density_g_per_cm3": 6.92, "volume_Å3_per_atom": 14.54, "magnetic_order": "none", "dimensions_of_bonding": 3, "is_polar": false, "nearest_neighbours_Å": {"Nb–C": 2.16, "Sc–C": 2.21}, "neighbours": {"Sc": "3 C (1 at 2.21, 1 at 2.23 and 1 at 2.24 Å) and 11 Nb at 3.02 to 3.26 Å", "Nb1 and Nb2": "3 C at 2.16 to 2.21 Å, 9 Nb at 2.99 to 3.25 Å and 2 Sc at 3.02 to 3.26 Å", "Nb3": "3 C (1 at 2.17 and 2 at 2.20 Å), 10 Nb at 3.04 to 3.25 Å and 1 Sc at 3.16 Å", "Nb4": "3 C (1 at 2.16, 1 at 2.17 and 1 at 2.21 Å), 8 Nb at 2.97 to 3.25 Å and 3 Sc (1 at 3.09 and 2 at 3.10 Å)", "C1 and C2": "4 Nb at 2.16 to 2.21 Å and 2 Sc at 2.21 to 2.23 Å [CNb₄Sc₂ octahedron, angles 86 to 94°]", "C3": "6 Nb (1 at 2.19, 3 at 2.20 and 2 at 2.21 Å) [CNb₆ octahedron, angles 84 to 95°]", "C4": "5 Nb at 2.16 to 2.21 Å and 1 Sc at 2.24 Å [CNb₅Sc octahedron, angles 85 to 95°]"}, "lowest_mixture_of_other_formulas": [{"formula": "Nb2C", "space_group": "Pnma", "share_of_atoms": 0.667, "formation_energy_eV_per_atom": -0.591, "structure_is_from": "the Materials Project"}, {"formula": "ScNbC", "space_group": "Pmmn", "share_of_atoms": 0.333, "formation_energy_eV_per_atom": -0.608, "structure_is_from": "Alexandria"}], "energy_above_that_mixture_meV_per_atom": 72}, "notes_on_the_results": {"notes": ["Through its 3 C, Sc shares an edge with 1 Nb, and corners with 2 Sc (Sc–C–Sc 180°) and 11 Nb. Through their 3 C, Nb1 and Nb3 each share an edge with 1 Nb, and corners with 2 Sc and 11 Nb (Nb–C–Nb 90 to 180°). Through its 3 C, Nb2 shares an edge with 1 Sc, and corners with 1 Sc and 12 Nb (Nb–C–Nb 89 to 180°). Through its 3 C, Nb4 shares an edge with 1 Nb, and corners with 3 Sc and 10 Nb (Nb–C–Nb 89 to 180°).", "No lower state came from starting with parallel spins."]}, "run_times": {"relaxation_and_ground_state": ["The learned potential PET-MAD, first guess at the structure, which DFT may not use (18 atoms): 14 s on 4 vCPUs (AMD EPYC).", "r²SCAN single point (18 atoms, 36 k-points, spin-polarised): 29 s on 4 vCPUs (Intel Xeon).", "r²SCAN single point, 4 runs (18 atoms): from 13 s (144 k-points, light settings) to 26 s (144 k-points, spin-polarised, light settings) on 16 vCPUs (Intel Xeon), summing to 83 s.", "r²SCAN relaxation (18 atoms, 144 k-points, 6 steps): 26 s on 16 vCPUs (Intel Xeon).", "r²SCAN single point with band energies (18 atoms, 196 k-points, bands at 268 k-points): 32 s on 16 vCPUs (Intel Xeon).", "Together these used 40 vCPU-minutes."]}}